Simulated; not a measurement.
{"title": "HCl splitting its H–Cl bond, from starts over Ga and NH, on GaN(10-10), with one F on each top Ga and one H on each top N", "sort": "an etchant's dissociation", "process": "chemical etching, by neutral molecules or atoms in a vacuum, with no ions, light or solvent", "equation": "*NH + HCl(g) → Cl (on 1 Ga) + *NH–H", "notation": "A star marks an atom that is bound to the rest of the solid, a dot a dangling bond, and (g) one molecule or atom in the gas.", "surface": "GaN(10-10), with one F on each top Ga and one H on each top N.", "molecules": ["HCl, hydrogen chloride"], "series": [{"series": "A molecule parts over two of the surface's atoms (the proton's relay: none; the surface: GaN(10-10), with one F on each top Ga and one H on each top N; the atoms to which its halves are drawn: Ga and NH)", "what_changes": "the etchant", "here": "HCl"}, {"series": "A molecule parts over two of the surface's atoms (the etchant: HCl; the surface: GaN(10-10), with one F on each top Ga and one H on each top N; the atoms to which its halves are drawn: Ga and NH)", "what_changes": "the proton's relay", "here": "none"}, {"series": "A molecule parts over two of the surface's atoms (the etchant: HCl; the proton's relay: none; the atoms to which its halves are drawn: a cation and NH)", "what_changes": "the surface and its site", "here": "GaN(10-10), with one F on each top Ga and one H on each top N; Ga and NH"}], "method": {"slab": "The slab was cut from the bulk crystal, with 4 bilayers and the same ending on its back. That and the lowest 2 bilayers are held. The best arrangements from annealing with the learned potential PET-MAD-S were at most 0.01 eV lower in DFT. For this record DFT relaxed all but the 60 held atoms of the slab's 120 (Ga₄₈N₄₈H₁₂F₁₂), in a periodic cell of 10.85 by 10.35 Å at 118° (0.99 nm²) that is 27.5 Å high. The cell's sides and the held atoms' places were set beforehand, with our DFT code, another plane-wave PAW code.", "dft": "Plane-wave PAW DFT in VASP 6.6.1, with a cutoff of 500 eV, the Γ point alone, Gaussian smearing of 0.01 eV and a dipole correction. Each gas is one molecule in a box, at the same cutoff. The PAW datasets are VASP's Cl_h, F_GW_new, Ga_d, H_GW and N_GW_new, whose projectors are applied in real space on slabs. Structures were converged on r²SCAN+rVV10's own forces, to 0.03 eV/Å unless a doubt says otherwise, by our optimiser, in which a learned potential only chooses the next point. A few later relaxations took BFGS steps instead. Each energy is then a single point from a fresh start, with its total moment held at a whole number. Where a closed shell on a slab had orbitals that polarise easily, or a narrow gap, a start with opposed moments was tried too, and a triplet if that won, if the gap was narrow or, in r²SCAN+rVV10, if one atom had filled and empty levels close together. A molecule with a small gap was tried at other total moments. Other methods began from r²SCAN+rVV10's moments, and on a slab kept an open shell's total. The lowest state is given, and that search can miss a lower one. The values in HSE06-D3(BJ), rev-vdW-DF2 and RPBE are such single points on r²SCAN+rVV10's structures, and not those methods' own minima or saddles. RPBE has no dispersion term, so can put a state that dispersion binds, as it does a large adsorbed molecule, far too high. Short launches in RPBE start each run, seed its spins, and print the charges of r²SCAN+rVV10's orbitals, which they then hold still. Their energies and forces, of which VASP can warn, aren't used. HSE06's exact exchange is on VASP's coarser grid (PRECFOCK = Fast), which by an estimate puts about 1% of such cases off by 0.02 to 0.05 eV, or over 10% of a small value.", "search": "Paths were searched with the potential PET-MAD (PET-MAD-S 1.6, learned from r²SCAN without spin), with D3(BJ) added. From 6 choices of reacting atoms it relaxed 101 poses with the bonds half made, tried to climb from 7 of them to saddles, and drove the bonds from 10 other starts, and found 14 paths, repeats included. The choices were of these sorts: over two bonded atoms; over two atoms that aren't bonded. 6 of the lowest paths were then tried in DFT. The record gives one that runs downhill from the gas if there is one, and otherwise the lowest, preferring those without side reactions. Each saddle has a negative curvature in DFT, and was followed down on both sides. A lower path, or another reaction altogether, may exist. Any barrier between the gas and the path's start wasn't searched for in DFT. Beside those counts, a second search from 27 new starts, with another learned potential, offered DFT two further paths.", "zero_point_terms": "They are harmonic, from the vibrations of 13 atoms at and around the reacting bonds, with all the others held. DFT's are from central differences of 0.03 Å, which soften the turning of an X–H, so that a free H₂'s or HF's reads up to about 200i cm⁻¹. "}, "known_errors": ["This sort of step hasn't been checked against measurements. Where 17 saddles from the same search were set against experiments, mostly for small molecules on silicon and metals, r²SCAN+rVV10's energy from the gas was off by 0.38 eV on average (70% of their mean size), and too low in 16. These checks, and any counts of repeated searches, are from calculations in our DFT code, another code. The quickest 26 of 28 steps that were searched afresh in both codes had the same sort of outcome, though in one a search found only a part of the path. Their r²SCAN+rVV10 barriers and other energies differed by a mean 0.018 eV (under 2%), and by at most 0.05 eV but for two reaction energies (0.13 and 0.28 eV), whose searches probably found different products. The other 2 weren't compared.", "In a random 44 steps with a whole barrier, a harder search from another seed moved that by a mean 0.04 eV (3%), and lowered no highest saddle by over 0.05 eV, but in two it found only a barrier 0.3 or 0.5 eV (5 or 48%) higher. Of eight with a partial or stray path, it lowered one by 1.05 eV (75% of those barriers' mean). Of 11 with no barrier, it gave a saddle in one. ", "Energies are electronic ones, extrapolated to no smearing, with no zero-point, thermal or entropy terms and no spin–orbit coupling. They hold for this slab and coverage, and the slab's size wasn't varied for this case."], "reacting_bonds": {"mechanism_searched": "The molecule's Cl is drawn towards Ga, but may end elsewhere. Its H goes to NH.", "site_and_mechanism": "over two atoms that aren't bonded", "bonds_to_form": ["N93–H122"], "bonds_to_break": ["Cl121–H122"], "pairs_that_the_search_drew_together": ["Ga85–Cl121"]}, "outcome": "One saddle was found on the path. The lowest product found is another form of Cl (on 1 Ga) + *NH–H.", "values": [{"quantity": "barrier", "definition": "The energy of the saddle less that of the path's start.", "eV": {"r²SCAN+rVV10": 1.89, "HSE06-D3(BJ)": 2.03, "rev-vdW-DF2": 1.9, "RPBE": 2.19}, "agreement": "The slab's 3 methods with dispersion span 0.14 eV, or 7% of r²SCAN+rVV10's value.", "zero_point_term_to_add_eV": {"r²SCAN+rVV10": -0.06}}, {"quantity": "saddle's energy from the gas", "definition": "The energy of the saddle less that of the reactants apart. It's negative where the saddle lies below the gas's level.", "eV": {"r²SCAN+rVV10": 1.39, "HSE06-D3(BJ)": 1.55, "rev-vdW-DF2": 1.48, "RPBE": 2.15}, "agreement": "The slab's 3 methods with dispersion agree on the sign, and span 0.16 eV, or 12% of r²SCAN+rVV10's value. RPBE, without dispersion, has the same sign as r²SCAN+rVV10.", "zero_point_term_to_add_eV": {"r²SCAN+rVV10": -0.02}}, {"quantity": "reverse barrier", "definition": "The energy of the saddle less that of the path's end.", "eV": {"r²SCAN+rVV10": 0.52, "HSE06-D3(BJ)": 0.6, "rev-vdW-DF2": 0.47, "RPBE": 0.47}, "agreement": "The slab's 3 methods with dispersion span 0.13 eV, or 25% of r²SCAN+rVV10's value.", "zero_point_term_to_add_eV": {"r²SCAN+rVV10": -0.17}}, {"quantity": "adsorption energy", "definition": "The energy of the path's start less that of the reactants apart. It's negative where the gas binds, before it reacts. Only places near the reacting sites were searched.", "eV": {"r²SCAN+rVV10": -0.5, "HSE06-D3(BJ)": -0.48, "rev-vdW-DF2": -0.42, "RPBE": -0.03}, "agreement": "The slab's 3 methods with dispersion agree on the sign, and span 0.08 eV, or 16% of r²SCAN+rVV10's value.", "zero_point_term_to_add_eV": {"r²SCAN+rVV10": 0.04}}, {"quantity": "reaction energy", "definition": "The energy of the path's end less that of the reactants apart. It's negative where the step releases energy. The product is the minimum in which this path ends, and may not be the lowest.", "eV": {"r²SCAN+rVV10": 0.87, "HSE06-D3(BJ)": 0.95, "rev-vdW-DF2": 1.01, "RPBE": 1.68}, "agreement": "The slab's 3 methods with dispersion agree on the sign, and span 0.14 eV, or 16% of r²SCAN+rVV10's value. RPBE, without dispersion, has the same sign as r²SCAN+rVV10.", "zero_point_term_to_add_eV": {"r²SCAN+rVV10": 0.16}}, {"quantity": "reaction energy to the lowest product found", "definition": "The energy of the same bond's splitting, to the lowest product found, which a later test on this surface had reached, and DFT relaxed again here. No path to that product was calculated. This case's series take this value. In it Ga89 is bonded to N95, N80, N83 and Cl121; N91 is bonded to H103, H122, Ga76 and Ga74; Cl121 is bonded to Ga89; H122 is bonded to N91. The lowest product also has Ga85–F99 and Ga87–F101 formed, and Ga85–N91, Ga87–F99 and Ga89–F101 parted, which its energy includes.", "eV": {"r²SCAN+rVV10": 0.42, "HSE06-D3(BJ)": 0.49, "rev-vdW-DF2": 0.6, "RPBE": 1.29}, "agreement": "The slab's 3 methods with dispersion agree on the sign, and span 0.18 eV, or 43% of r²SCAN+rVV10's value. RPBE, without dispersion, has the same sign as r²SCAN+rVV10."}], "rate_constants": {"about": "log₁₀ of rates in s⁻¹ over one saddle at one site, by harmonic transition-state theory. Each takes its method's energies, and r²SCAN+rVV10's quantum vibrations of the atoms that the zero-point terms cover, with those under 50 cm⁻¹ raised to that. The spread is that of the methods with dispersion. It isn't the whole error, since tunnelling, other paths, anharmonic motion and the other atoms' entropy are left out. None is given where a barrier is too low for the theory, or from a molecule that the method binds by under 3kT. They haven't been checked against measurements, and aren't rates of growth or etching.", "tables": [{"of": "From the gas over the saddle. It's for a free site and an ideal gas at 1 Torr, and holds while adsorbed molecules mostly desorb again. None is given where they would mostly fill the site.", "rates": [{"celsius": 25, "log10_per_second": {"r²SCAN+rVV10": -20.7, "HSE06-D3(BJ)": -23.5, "rev-vdW-DF2": -22.3, "RPBE": -33.7}, "spread_in_decades": 2.8}, {"celsius": 250, "log10_per_second": {"r²SCAN+rVV10": -10.8, "HSE06-D3(BJ)": -12.4, "rev-vdW-DF2": -11.8, "RPBE": -18.2}, "spread_in_decades": 1.6}, {"celsius": 600, "log10_per_second": {"r²SCAN+rVV10": -5.5, "HSE06-D3(BJ)": -6.4, "rev-vdW-DF2": -6.0, "RPBE": -9.9}, "spread_in_decades": 0.9}]}, {"of": "From the path's start over the saddle. The molecule can desorb instead, so this doesn't rank gases by how readily they react.", "rates": [{"celsius": 25, "log10_per_second": {"r²SCAN+rVV10": -19.3, "HSE06-D3(BJ)": -21.7, "rev-vdW-DF2": -19.6, "RPBE": null}, "spread_in_decades": 2.4}, {"celsius": 250, "log10_per_second": {"r²SCAN+rVV10": -6.1, "HSE06-D3(BJ)": -7.5, "rev-vdW-DF2": -6.3, "RPBE": null}, "spread_in_decades": 1.4}, {"celsius": 600, "log10_per_second": {"r²SCAN+rVV10": 0.9, "HSE06-D3(BJ)": 0.0, "rev-vdW-DF2": 0.8, "RPBE": null}, "spread_in_decades": 0.9}]}, {"of": "Backwards from the path's end over the saddle.", "rates": [{"celsius": 25, "log10_per_second": {"r²SCAN+rVV10": 6.9, "HSE06-D3(BJ)": 5.6, "rev-vdW-DF2": 7.7, "RPBE": 7.7}, "spread_in_decades": 2.1}, {"celsius": 250, "log10_per_second": {"r²SCAN+rVV10": 9.5, "HSE06-D3(BJ)": 8.8, "rev-vdW-DF2": 10.0, "RPBE": 10.0}, "spread_in_decades": 1.2}, {"celsius": 600, "log10_per_second": {"r²SCAN+rVV10": 11.0, "HSE06-D3(BJ)": 10.6, "rev-vdW-DF2": 11.3, "RPBE": 11.3}, "spread_in_decades": 0.7}]}]}, "states": {"about": "All of these are r²SCAN+rVV10's, unless a key names another method. An atom's number is its place in the cell, and a bonded neighbour is any atom within about 1.3 times the sum of the covalent radii, which at a saddle can be a mere contact. Energies count from the surface before the step, with any arriving gas far away. An imaginary wavenumber is from DFT's curvature along a direction that the optimiser's model gave, so its size is roughly a lower limit. Stiff vibrations are the harmonic ones above 1300 cm⁻¹, of the atoms around the reacting bonds alone. A slab's gap and edges are those of the whole thin slab at its k-points, surface states and underside included, so they aren't the material's own. Where a molecule has no bound empty level, its LUMO is a state of its box. The dipole is the whole cell's, and is positive where its positive end is on top. Bader's charges are from VASP's smooth valence density, in basins that critic2 found, and in tests lay up to 0.23 e from those of our DFT code (about 6% of Si's, and 10% of H's). ", "in_order": [{"state": "the surface before the step", "is": "a minimum", "stiff_vibrations_per_cm": [3360, 3363], "bonded_neighbours_Å": {"Ga85": "F97 1.78, N91 1.94, N79 1.94, N81 1.94", "N93": "H105 1.03, Ga87 1.94, Ga78 1.94, Ga76 1.94"}, "bader_charges_e": {"Ga85": 1.75, "N93": -1.53}, "gap_eV": {"r²SCAN+rVV10": 2.89, "HSE06-D3(BJ)": 3.85}, "band_edges_from_the_vacuum_eV": {"r²SCAN+rVV10": {"highest_filled": -8.09, "lowest_empty": -5.2}, "HSE06-D3(BJ)": {"highest_filled": -8.71, "lowest_empty": -4.86}}, "dipole_e_Å": -0.02}, {"state": "the arriving gas", "is": "a molecule of HCl", "lengths_Å": {"Cl121–H122": 1.28}, "stiff_vibrations_per_cm": [2979], "bonded_neighbours_Å": {"Cl121": "H122 1.28", "H122": "Cl121 1.28"}, "bader_charges_e": {"Cl121": -0.3, "H122": 0.3}, "homo_lumo_gap_eV": {"r²SCAN+rVV10": 7.79, "HSE06-D3(BJ)": 8.3}}, {"state": "the path's start", "is": "a minimum", "energy_eV": -0.5, "lengths_Å": {"N93–H122": 3.44, "Cl121–H122": 1.29, "Ga85–Cl121": 3.96}, "stiff_vibrations_per_cm": [2829, 3345, 3353], "bonded_neighbours_Å": {"Ga85": "F97 1.78, N91 1.94, N81 1.94, N79 1.94", "N93": "H105 1.03, Ga78 1.94, Ga87 1.94, Ga76 1.94", "Cl121": "H122 1.29", "H122": "Cl121 1.29"}, "bader_charges_e": {"Ga85": 1.75, "N93": -1.54, "Cl121": -0.34, "H122": 0.37, "sum over the atoms from the gas": 0.03}, "gap_eV": {"r²SCAN+rVV10": 2.9, "HSE06-D3(BJ)": 3.86}, "dipole_e_Å": 0.01}, {"state": "the saddle", "is": "a saddle", "energy_eV": 1.39, "lengths_Å": {"N93–H122": 1.22, "Cl121–H122": 1.6, "Ga85–Cl121": 2.95}, "angles_deg": {"Cl121–H122–N93": 172}, "imaginary_wavenumber_per_cm": 481, "stiff_vibrations_per_cm": [1623, 2870, 3349], "bonded_neighbours_Å": {"Ga85": "F97 1.79, N91 1.94, N81 1.96, N79 1.97", "N93": "H105 1.06, H122 1.22, Ga76 1.97, Ga78 1.99, Ga87 2.29", "Cl121": "H122 1.60, Ga87 2.54", "H122": "N93 1.22, Cl121 1.60"}, "bader_charges_e": {"Ga85": 1.76, "N93": -1.57, "Cl121": -0.54, "H122": 0.45, "sum over the atoms from the gas": -0.09}, "gap_eV": {"r²SCAN+rVV10": 2.9, "HSE06-D3(BJ)": 3.86}, "dipole_e_Å": -0.09, "other_bonds_since_the_reactants": "Ga87–Cl121 formed"}, {"state": "the path's end", "is": "a minimum", "energy_eV": 0.87, "lengths_Å": {"N93–H122": 1.03, "Cl121–H122": 1.98, "Ga85–Cl121": 3.19}, "stiff_vibrations_per_cm": [1652, 3018, 3247, 3349], "bonded_neighbours_Å": {"Ga85": "F97 1.79, N91 1.94, N81 1.95, N79 1.96", "N93": "H122 1.03, H105 1.05, Ga78 1.93, Ga76 1.94", "Cl121": "Ga87 2.22", "H122": "N93 1.03"}, "bader_charges_e": {"Ga85": 1.75, "N93": -1.5, "Cl121": -0.55, "H122": 0.46, "sum over the atoms from the gas": -0.09}, "gap_eV": {"r²SCAN+rVV10": 2.9, "HSE06-D3(BJ)": 3.86}, "dipole_e_Å": -0.11, "other_bonds_since_the_reactants": "Ga87–Cl121 formed, and Ga87–N93 parted"}]}, "structures": {"about": "Positions in Å of the reacting groups and the atoms that hold them, with the vacuum along +z. The minima and saddles are r²SCAN+rVV10's. The slab is periodic in its plane, so two bonded atoms may be printed a cell apart.", "the path's start": "Ga76 -2.15 10.62 15.87; Ga78 0.64 12.14 15.87; N79 -3.40 6.26 15.82; N81 -0.60 7.77 15.82; Ga85 -2.29 7.55 16.75; Ga87 0.50 9.07 16.75; N91 -3.22 9.25 16.74; N93 -0.42 10.77 16.74; F97 -1.92 6.85 18.34; H105 -0.60 11.06 17.71; Cl121 -1.85 10.11 19.74; H122 -2.39 11.26 19.52", "the saddle": "Ga76 -2.18 10.62 15.85; Ga78 0.68 12.15 15.83; N79 -3.40 6.28 15.82; N81 -0.58 7.79 15.91; Ga85 -2.29 7.56 16.84; Ga87 0.60 8.92 16.97; N91 -3.24 9.25 16.74; N93 -0.51 10.92 16.85; F97 -2.11 6.52 18.28; H105 -0.73 11.67 17.56; Cl121 -0.97 9.12 18.96; H122 -0.73 10.22 17.82", "the path's end": "Ga76 -2.20 10.62 15.86; Ga78 0.67 12.19 15.83; N79 -3.39 6.27 15.82; N81 -0.54 7.74 15.93; Ga85 -2.27 7.54 16.81; Ga87 0.78 8.59 17.14; N91 -3.21 9.24 16.76; N93 -0.62 11.19 16.85; F97 -2.06 6.61 18.32; H105 -0.98 11.84 17.59; Cl121 -0.45 9.09 18.92; H122 -0.31 10.46 17.50"}, "run_times": ["search for the step's paths with the learned potential PET-MAD and D3(BJ) (122 atoms): 2,542 s on 16 vCPUs (AMD EPYC).", "starts for a second search with the learned potential PET-MAD and D3(BJ) (122 atoms): 150 s on 8 vCPUs (Intel Xeon).", "searches for saddles and their ends with a learned potential, and not DFT (122 atoms): 64 s on one shared H100.", "single points on a second search's paths with the learned potential PET-MAD and D3(BJ) (122 atoms): 57 s on 4 vCPUs (AMD EPYC).", "r²SCAN+rVV10 relaxation in VASP, with the learned potential PET-MAD choosing the steps, 5 runs (120 to 122 atoms): 261 to 1,627 s each on 32 vCPUs (AMD EPYC).", "r²SCAN+rVV10 single point in VASP, after a rough start in RPBE, 9 runs (120 to 122 atoms): 283 to 537 s each on 32 vCPUs (AMD EPYC, Intel Xeon).", "r²SCAN+rVV10 relaxation of a molecule in VASP, with the learned potential PET-MAD choosing the steps (2 atoms): 57 s on 8 vCPUs (AMD EPYC).", "r²SCAN+rVV10 single point of a molecule in VASP, after a rough start in RPBE (2 atoms): 91 s on 8 vCPUs (AMD EPYC).", "r²SCAN+rVV10 search for saddles and their ends in VASP, with the learned potential PET-MAD choosing the steps (122 atoms): 12,722 s on 32 vCPUs (AMD EPYC).", "r²SCAN+rVV10 relaxation in VASP, by BFGS steps (122 atoms): 2,312 s on 32 vCPUs (AMD EPYC).", "rev-vdW-DF2 single point in VASP, after a rough start in RPBE, 5 runs (120 to 122 atoms): 248 to 380 s each on 16 vCPUs (AMD EPYC).", "RPBE single point in VASP, after a rough start in RPBE, 5 runs (120 to 122 atoms): 238 to 316 s each on 16 vCPUs (AMD EPYC, Intel Xeon).", "HSE06-D3(BJ) single point in VASP, after a rough start in RPBE, 5 runs (120 to 122 atoms): 645 to 1,252 s each on 32 vCPUs (AMD EPYC, Intel Xeon).", "rev-vdW-DF2 single point of a molecule in VASP, after a rough start in RPBE (2 atoms): 48 s on 8 vCPUs (AMD EPYC).", "RPBE single point of a molecule in VASP, after a rough start in RPBE (2 atoms): 26 s on 8 vCPUs (AMD EPYC).", "HSE06-D3(BJ) single point of a molecule in VASP, after a rough start in RPBE (2 atoms): 37 s on 8 vCPUs (AMD EPYC).", "r²SCAN+rVV10 force constants by finite differences in VASP, 4 runs (120 to 122 atoms): 4,966 to 12,041 s each on 32 vCPUs (AMD EPYC, Intel Xeon).", "r²SCAN+rVV10 force constants by finite differences in VASP (2 atoms): 359 s on 8 vCPUs (AMD EPYC)."]}